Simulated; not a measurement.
{"formula": "HfTi2C2", "space_group": "R-3m", "property": "surface energy and work function", "of": {"face": "(0 0 0 1)", "termination": "Ti, with C at 1.05 Å beneath it as cut"}, "method": {"name": "r²SCAN on a slab", "program": "dft", "known_error": "In our r²SCAN tests, work functions were 0.2 eV too low on average and up to 0.7 (37 faces of 16 crystals), and five elements' mean surface energies within 21% of measurement; compounds' are untested."}, "notes": ["The surface stress is rough: in our test on one face of a metal, it went from 0.8 to 1.9 N/m with the mesh and the thickness.", "The cut breaks 34.6 Ti–Ti (3.21 Å) bonds per nm², for the two new faces together.", "The slab is bare and stoichiometric. A learned potential (PET-OMat) chose its cut and starting positions, from which r²SCAN relaxed it. A reconstruction may have been missed, and no other thickness was tried.", "The values leave out spin–orbit coupling."], "structure": {"cell": {"a": 3.163, "c": 22.77}, "sites": [["Hf", "3a", 0, 0, 0], ["Ti", "6c", 0, 0, 0.2246], ["C", "6c", 0, 0, 0.3958]], "relaxed_in": "r²SCAN", "starting_structure": "a calculated one from the Alexandria database", "slab": {"atoms": 10, "thickness_A": 15.2, "surface_cell": {"a": 3.16, "b": 3.16, "gamma": 120.0}}}, "values": {"surface_energy_J_per_m2": 1.79, "work_function_eV": 4.58, "tensile_surface_stress_averaged_over_directions_N_per_m": -0.9, "outer_atoms_move_out_from_slab_middle_A": {"Ti": -0.05}}, "ground_state": {"method": "r²SCAN", "program": "dft", "energy_above_hull_meV_per_atom": 71, "magnetic_order": "none"}, "run_times": {"this_property": ["The learned potential PET-OMat, first guess at the structure, which DFT may not use (5 atoms): 11 s on 4 vCPUs (AMD EPYC).", "The learned potential PET-OMat, screening and relaxations of candidate slabs, 3 runs (at most 112 atoms): from 32 s (1 face) to 1.7 min (14 faces) on 16 vCPUs, summing to 2.9 min.", "r²SCAN relaxation in a fixed cell (10 atoms, 144 k-points, cell with vacuum, 3 steps): 8 s on 4 vCPUs (AMD EPYC 9R45).", "r²SCAN single point, 2 runs: 12 s (10 atoms, 324 k-points, cell with vacuum) and 64 s (5 atoms, 2,916 k-points) on 4 vCPUs.", "r²SCAN relaxation in a fixed cell, 3 runs (cell with vacuum): from 28 s (30 atoms, 60 k-points, 6 steps) to 2.5 min (30 atoms, 60 k-points, 8 steps) on 16 vCPUs, summing to 4.2 min.", "r²SCAN single point, 4 runs: from 43 s (10 atoms, 1,512 k-points) to 3.5 min (60 atoms, 63 k-points, cell with vacuum) on 16 vCPUs (Intel Xeon), summing to 7.0 min.", "r²SCAN single point, 2 runs (5 atoms): 88 s (3,024 k-points) and 91 s (3,150 k-points) on 4 vCPUs (Intel Xeon).", "Together these used 4.1 vCPU-hours.", "These runs were for 4 cuts of its faces together."]}}